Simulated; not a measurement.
{"formula": "BaCaMnSe3", "space_group": "Cmcm", "property": "Bader charges", "method": {"name": "r²SCAN+rVV10, with Bader's analysis of the density", "program": "our DFT code", "known_error": "In our tests on over 100 crystals, our DFT code's and VASP's mean charges of an element differed by 0.01 e in the median, and by about 0.3 e at most, in perchlorates, where our DFT code's match a calculation with all the electrons."}, "notes": ["A Bader charge is not an oxidation state: in a salt it's usually smaller, and in an alloy it also counts how the atoms share the space.", "Our own script averages the atoms' charges, and gives any maximum of the density on a bond between two like atoms of a non-metal or metalloid to those atoms.", "The remaining notes are on the crystal's structure and ground state.", "Without a U, the gap in r²SCAN+rVV10 of a compound with moments on an open d shell can be several times too narrow.", "r²SCAN+rVV10 can choose the wrong magnetic order, or give one to a crystal that really has none."], "structure": {"cell": {"a": 4.281, "b": 14.117, "c": 10.916}, "sites": [["Ba", "4c", 0, 0.2519, 0.25], ["Ca", "4a", 0, 0, 0], ["Mn", "4c", 0, 0.5313, 0.25], ["Se", "4c", 0, 0.9307, 0.25], ["Se", "8f", 0, 0.3635, 0.5675]], "relaxed_in": "r²SCAN+rVV10", "starting_structure": "a calculated one from the Open Quantum Materials Database"}, "values": {"mean_charges_e": {"Ba": 1.47, "Ca": 1.48, "Mn": 1.0, "Se": -1.32}, "mean_basin_volumes_Å3": {"Ba": 27.6, "Ca": 13.5, "Mn": 14.3, "Se": 36.5}}, "ground_state": {"method": "r²SCAN+rVV10", "program": "our DFT code", "energy_above_hull_meV_per_atom": 24, "magnetic_order": "antiferromagnetic"}, "run_times": {"this_property": ["Our DFT code, r²SCAN+rVV10 single point with Bader charges (24 atoms, 60 k-points, spin-polarised): 49 s on 16 vCPUs (AMD EPYC)."]}}